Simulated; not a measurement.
{"formula": "Cu3V2O8", "space_group": "P-1", "property": "surface energy and band edges", "of": {"face": "(0 1 0)", "termination": "O (out of VO2), with VO (out of VO2) at 1.51 Å and CuO at 2.25 Å beneath it as cut"}, "method": {"name": "r²SCAN on a slab, with HSE06 for the band edges that are marked so", "program": "dft", "known_error": "Magnets with a gap are untested, and on ten faces of other crystals ionisation energies were on average 0.8 eV too low in r²SCAN and 0.4 eV off in HSE06, and up to 1.7 and 1.1 too low."}, "notes": ["The slab was started in the crystal's magnetic order, and no other was tried at the face.", "The band edges are the crystal's own, and leave out the face's states in the gap.", "The moments are sizes, for each element's outermost atoms, however deep those lie. Each is within a sphere whose radius is about 0.4 of its atom's shortest bond, so a change in that bond at the face changes the value by that alone.", "The cut isn't flat, but goes round some atoms.", "The cut breaks 12.1 Cu–O (1.92 to 2.42 Å) bonds per nm², for the two new faces together.", "The slab's atoms weren't shaken in DFT, so any distortion that orders the orbitals at the face may have been missed. In our tests with a U on six faces whose ions have a choice of orbitals, shaking lowered two surface energies, by 12 and 23%.", "The slab is bare and stoichiometric. A learned potential (PET-OMat) chose its cut and starting positions, from which r²SCAN relaxed it, with its middle held. A reconstruction may have been missed.", "The remaining notes are on the crystal's structure and ground state.", "r²SCAN can choose the wrong magnetic order, or give one to a crystal that really has none."], "caution": "The crystal's structure or ground state is in some doubt; see the notes after the results.", "structure": {"cell": {"a": 5.078, "b": 5.416, "c": 6.501, "alpha": 69.47, "beta": 87.89, "gamma": 68.83}, "sites": [["Cu", "1a", 0, 0, 0], ["Cu", "2i", 0.2638, 0.1873, 0.3289], ["V", "2i", 0.3667, 0.3421, 0.7853], ["O", "2i", 0.1373, 0.6696, 0.6519], ["O", "2i", 0.2282, 0.1975, 0.0325], ["O", "2i", 0.3105, 0.6444, 0.167], ["O", "2i", 0.3796, 0.1396, 0.6221]], "relaxed_in": "r²SCAN", "starting_structure": "a measured one from the Crystallography Open Database", "slab": {"atoms": 130, "thickness_A": 23.5, "surface_cell": {"a": 6.5, "b": 10.16, "gamma": 87.9}}}, "values": {"surface_energy_J_per_m2": 0.8, "ionisation_energy_eV": 8.1, "electron_affinity_eV": 6.96, "ionisation_energy_hse06_eV": 9.3, "electron_affinity_hse06_eV": 5.98, "gap_at_face_eV": 0.78, "filled_surface_states_above_valence_top_eV": 0.15, "empty_surface_states_below_conduction_bottom_eV": 0.2, "tensile_surface_stress_averaged_over_directions_N_per_m": 0.7, "outer_atoms_move_out_from_slab_middle_A": {"O": 0.06}, "moment_within_spheres_of_topmost_atoms_μB": {"Cu": 0.58}, "their_moment_within_spheres_in_the_crystal_μB": {"Cu": 0.67}}, "ground_state": {"method": "r²SCAN", "program": "dft", "energy_above_hull_meV_per_atom": 7, "magnetic_order": "antiferromagnetic"}, "notes_on_the_results": {"notes": ["Another cut of this face gives 0.79 J/m².", "The remaining notes are on the crystal's structure and ground state.", "Another structure of this formula, a measured one (COD 9015127) in space group P2_1/c, lies 5 meV per atom below the crystal.", "Without a U, the gap in r²SCAN of a compound with moments on an open d shell can be several times too narrow."]}, "run_times": {"this_property": ["The learned potential PET-OMat, first guess at the structure, which DFT may not use (26 atoms): 10 s on 4 vCPUs (Intel Xeon).", "The learned potential PET-OMat, screening and relaxations of candidate slabs, 4 runs: from 84 s (at most 96 atoms, 1 face) to 7.0 min (at most 198 atoms, 6 faces) on 16 vCPUs, summing to 16 min.", "r²SCAN relaxation in a fixed cell, with its SCF unconverged (78 atoms, 6 k-points, spin-polarised, cell with vacuum): 5.5 min on 16 vCPUs (AMD EPYC).", "r²SCAN relaxation in a fixed cell (78 atoms, 6 k-points, spin-polarised, cell with vacuum, 8 steps): 28 min on 32 vCPUs (AMD EPYC).", "r²SCAN relaxation in a fixed cell, 7 runs (spin-polarised, cell with vacuum): from 7.0 min (52 atoms, 6 k-points, 7 steps) to 2.3 h (130 atoms, 12 k-points, 6 steps) on 16 vCPUs, summing to 6.9 h.", "r²SCAN single point, 15 runs (spin-polarised): from 31 s (52 atoms, 6 k-points, cell with vacuum) to 2.4 h (130 atoms, 15 k-points, cell with vacuum) on 16 vCPUs, summing to 5.2 h.", "r²SCAN single point with band energies, 5 runs (spin-polarised): from 10 s (26 atoms, 24 k-points, bands at 1 k-point) to 2.4 h (130 atoms, 15 k-points, bands at 17 k-points, cell with vacuum) on 16 vCPUs, summing to 4.1 h.", "HSE06 single point with band energies (26 atoms, 24 k-points, bands at 4 k-points, spin-polarised): 7.9 min on 16 vCPUs (Intel Xeon).", "HSE06 single point, with its SCF unconverged, 2 runs (78 atoms, 6 k-points, spin-polarised, cell with vacuum): 18 to 22 min each on 32 vCPUs.", "HSE06 single point, 3 runs (78 atoms, 6 k-points, spin-polarised, cell with vacuum): 81 min to 2.0 h each on 32 vCPUs (AMD EPYC), summing to 4.7 h.", "HSE06 single point (52 atoms, 6 k-points, spin-polarised, cell with vacuum): 27 min on 16 vCPUs (AMD EPYC).", "Together these used 460 vCPU-hours.", "These runs were for 4 cuts of its faces together."]}}